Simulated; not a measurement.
{"formula": "YbOs2", "space_group": "P6_3/mmc", "property": "Bader charges", "method": {"name": "r²SCAN, with Bader's analysis of the density", "program": "our DFT code", "known_error": "In our tests on over 100 crystals, our DFT code's and VASP's mean charges of an element differed by 0.01 e in the median, and by about 0.3 e at most, in perchlorates, where our DFT code's match a calculation with all the electrons."}, "notes": ["A Bader charge is not an oxidation state: in a salt it's usually smaller, and in an alloy it also counts how the atoms share the space.", "Our own script averages the atoms' charges, and gives any maximum of the density on a bond between two like atoms of a non-metal or metalloid to those atoms.", "Electrons between the atoms, as in an electride, count as an atom's unless the density has a maximum there.", "The values leave out spin–orbit coupling.", "The remaining notes are on the crystal's structure and ground state.", "r²SCAN binds trivalent Yb too weakly, by about 0.6 eV for each Yb atom beyond its usual error, and divalent YbCl₂ by 0.4, in our tests against measurement. It also puts Yb's filled 4f levels too high, which narrows the gap of a compound of divalent Yb or closes it."], "caution": "The crystal's structure or ground state is in some doubt; see the notes after the results.", "values": {"mean_charges_e": {"Yb": 1.45, "Os": -0.72}, "mean_basin_volumes_Å3": {"Yb": 13.8, "Os": 19.3}}, "structure": {"cell": {"a": 5.257, "c": 8.747}, "sites": [["Yb", "4f", "1/3", "2/3", 0.0661], ["Os", "2a", 0, 0, 0], ["Os", "6h", 0.8277, 0.6554, 0.25]], "relaxed_in": "r²SCAN", "starting_structure": "a calculated one from the Materials Project"}, "ground_state": {"method": "r²SCAN", "program": "our DFT code", "energy_above_hull_meV_per_atom": 0, "magnetic_order": "antiferromagnetic", "kind_of_order_is_decided_in_this_method": false}, "notes_on_the_results": {"notes": ["The remaining notes are on the crystal's structure and ground state.", "The magnetic order is undecided, since the lowest states are too close to rank with confidence. DFT often gives a metal weak moments that the real one lacks, so this one's may not be real.", "Spin–orbit coupling takes the ground state's density of states at the Fermi level from 1.44 to 2.04 per eV per atom. So large a change may come from a sharp peak, and is then unreliable.", "Spin–orbit coupling takes the ground state's largest spin moment from 0.38 to 0.07 μB."]}, "run_times": {"this_property": ["Our DFT code, r²SCAN single point with Bader charges (24 atoms, 300 k-points, spin-polarised): 8.1 min on 32 vCPUs (AMD EPYC)."]}}